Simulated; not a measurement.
{"material": "amorphous SiO₂/largely crystalline HfO₂ with an oxide layer of 50% Lu and 50% Mg", "family": "dipole layers between amorphous silica and largely crystalline hafnia", "design": {"dopant": "Mg", "codopant": "Lu", "share": 50}, "added_cations_1e14_per_cm2": {"Lu": 3.63, "Mg": 3.63}, "method": "Learned potentials made this structure. NEP89 quenched the two films, and PET-MAD relaxed them, and then, with every mass set to 25 u, melted the middle of the stack at 5000 K, held it at 3200 K for 4.5 ps, cooled it to 1400 K in 9 ps and then to 100 K, and relaxed it. r²SCAN at 500 eV (PAW, Γ point, dipole correction) then relaxed it for up to 12 steps, towards 0.12 eV/Å. Atoms tagged 0 stayed where the potentials put them, and those tagged 2 moved as one body. The undoped stacks' and crystalline oxides' values were calculated beforehand in the DFT code, with the same PAW files. A threshold shift is the vacuum step of a blank, which is the same stack with a layer of HfO₂, less this stack's.", "check_against_measurements": "This method missed its check: for six elements, differences between mean shifts were 0.32 V off, where 0.25 was allowed and predicting no change gives 0.44. That supports a large change's direction, and not its size. The other quantities are unchecked. No measured shift was compared for Lu.", "limits": "There is no silicon channel, gate metal or fixed charge, and the layer was put at the interface by hand. The potentials have no explicit long-range electrostatics. PET-MAD's energies favour large dipoles more than r²SCAN's do, so it probably exaggerates differences between layers. The slab's free faces can set its gap. The melt's height is fixed by an assumed volume for each oxide, which the added thickness mostly repeats.", "note": "This is one small glass. Its step scatters from glass to glass by 0.6 to 1.2 V, depending on the layer, so only the mean of many is a prediction. A state's shares are as the DFT code divides it among the atoms, and another division would give other shares.", "zero_of_the_shifts": "The blank only adds HfO₂ to HfO₂, which should shift nothing, yet its vacuum step lies 0.26 ± 0.05 V from that of the stack with no layer, for an unknown cause. So the zero of these shifts is unsure by about that much, and those from the blank were mostly more negative than the measured ones.", "threshold_shift_of_all_cells_V": {"mean": -0.289, "standard_error": 0.077, "cells": 128, "mean_from_the_stack_with_no_layer": -0.025}, "r2SCAN": {"vacuum_step_hafnia_less_silica_eV": -3.18, "slab_gap_eV": 2.646, "highest_filled_state_shares": {"Si": 0.03, "O": 0.93, "Hf": 0.0, "Mg": 0.0, "Lu": 0.04}, "lowest_empty_state_shares": {"Si": 0.0, "O": 0.38, "Hf": 0.61, "Mg": 0.0, "Lu": 0.0}, "threshold_shift_V": 1.58, "largest_force_left_eV_per_angstrom": 0.222, "dopants": {"Lu": {"effective_coordination_number": 4.87, "oxygen_bond_angstrom": 2.189, "share_of_its_oxygens_on_Si": 0.57, "share_of_its_oxygens_on_Hf": 0.62}, "Mg": {"effective_coordination_number": 3.89, "oxygen_bond_angstrom": 2.016, "share_of_its_oxygens_on_Si": 0.64, "share_of_its_oxygens_on_Hf": 0.64}}, "Si_O_Si_bridges": 39, "oxygens_on_one_Si": 18, "O_O_bonds": 0}, "structure_from_the_learned_potentials": {"cell_angstrom": [10.5, 10.5, 29.0], "elements": "Si Si Si Si O Si O O O O O O O O Si O Si O O O O Si Si O Si O Si Si O Si O Si O O Si O O Si Si O Si O O O Si O Si O O O O O O O O Si O O O Si O O O O O O Si O O O Si O O O O Hf Hf Hf O O Hf O Hf O Hf O O Hf O O Hf Hf O O Hf Hf O O Hf Hf O O O O Hf O O Hf O Hf O O Hf O O O O O O O Hf O O O O Hf Hf O O O O O Hf Hf O O O O O O O O Hf Hf Mg O Mg Lu Lu O O O O O O O O Mg O Lu Mg Lu", "tags": "101101010100101010011001100100000010100100011100110111110010110101011110122222222111122111122121111111221112212121212212111211212211122212122222111111111111111111", "positions_angstrom": [[5.327, 1.108, 11.353], [0.029, 0.477, 6.485], [2.135, 4.171, 14.493], [1.393, 0.979, 10.162], [0.359, 4.674, 5.846], [10.026, 3.442, 11.017], [9.82, 3.483, 7.868], [9.696, 3.469, 12.589], [0.684, 6.24, 8.056], [6.785, 0.534, 11.896], [0.181, 1.954, 5.834], [3.672, 9.9, 8.137], [10.207, 7.341, 10.531], [10.15, 7.222, 5.857], [4.692, 3.846, 9.787], [7.643, 7.976, 5.935], [10.324, 6.045, 9.484], [6.54, 6.491, 7.733], [8.519, 3.264, 5.565], [4.84, 10.425, 10.374], [9.353, 0.556, 12.282], [5.299, 6.483, 8.745], [2.772, 0.63, 7.536], [9.636, 2.752, 15.202], [8.219, 10.285, 11.512], [7.267, 3.893, 7.788], [9.726, 9.904, 9.006], [3.279, 5.07, 12.059], [4.418, 3.445, 8.237], [9.18, 8.419, 6.362], [9.658, 9.838, 5.686], [4.358, 3.107, 6.666], [4.987, 6.878, 5.654], [2.139, 1.494, 8.764], [7.038, 6.022, 15.998], [1.559, 10.446, 6.694], [1.61, 10.34, 14.05], [0.732, 6.16, 6.426], [6.57, 6.749, 6.145], [5.291, 8.002, 9.327], [3.713, 6.039, 6.317], [9.44, 8.628, 7.981], [3.912, 6.239, 7.921], [5.344, 2.55, 10.554], [4.189, 9.195, 9.516], [2.614, 6.513, 12.479], [8.556, 4.02, 8.742], [9.779, 0.637, 7.93], [4.526, 1.286, 12.772], [9.131, 6.363, 12.84], [2.232, 6.563, 5.924], [0.488, 2.217, 10.611], [5.561, 5.24, 9.766], [0.195, 8.497, 12.887], [8.614, 3.264, 10.166], [9.49, 7.648, 12.013], [7.074, 5.351, 5.494], [8.817, 5.601, 9.065], [6.206, 5.686, 17.375], [9.993, 3.36, 6.257], [0.305, 4.798, 10.443], [2.252, 0.541, 11.456], [3.708, 4.437, 5.969], [0.592, 10.05, 9.85], [3.584, 1.677, 6.577], [2.387, 3.896, 12.9], [7.146, 3.866, 6.163], [3.357, 4.349, 10.601], [2.987, 8.484, 10.262], [8.422, 10.195, 9.902], [0.298, 9.353, 14.333], [5.812, 2.971, 5.933], [7.516, 4.539, 15.402], [0.73, 6.604, 23.453], [7.733, 6.604, 23.446], [4.233, 10.485, 21.975], [5.982, 2.65, 23.076], [7.732, 10.487, 21.977], [5.982, 4.12, 21.683], [9.484, 6.649, 21.49], [9.481, 2.649, 23.082], [7.207, 1.587, 14.869], [6.004, 1.986, 19.432], [8.354, 6.925, 16.174], [0.388, 2.669, 16.814], [5.983, 6.648, 21.49], [9.483, 4.12, 21.691], [2.505, 4.411, 19.186], [4.11, 0.527, 15.62], [0.992, 8.443, 15.505], [4.265, 6.672, 14.2], [7.733, 5.235, 21.972], [7.728, 3.797, 23.503], [7.752, 5.203, 19.872], [0.733, 5.237, 21.978], [7.762, 2.708, 16.354], [0.686, 4.928, 19.913], [0.762, 0.057, 19.935], [9.389, 4.051, 19.346], [2.448, 0.78, 19.153], [1.94, 1.253, 17.279], [9.123, 1.43, 17.254], [2.479, 1.401, 21.493], [2.481, 9.373, 21.692], [9.397, 0.719, 19.147], [9.44, 4.113, 17.404], [4.643, 7.839, 19.338], [0.73, 10.487, 21.978], [5.984, 1.397, 21.492], [2.917, 9.333, 15.524], [2.478, 6.651, 21.494], [7.213, 7.837, 19.08], [4.232, 5.236, 21.974], [6.502, 9.63, 17.032], [4.234, 6.602, 23.448], [4.275, 5.189, 19.85], [9.481, 9.372, 21.686], [4.233, 3.795, 23.501], [4.521, 0.265, 19.705], [5.983, 9.369, 21.686], [6.119, 6.231, 19.262], [7.906, 2.622, 19.432], [7.31, 0.242, 19.701], [0.732, 1.355, 23.453], [8.243, 8.683, 11.929], [6.038, 9.338, 18.849], [2.482, 2.649, 23.078], [0.268, 2.443, 18.984], [7.731, 9.046, 23.503], [0.729, 9.047, 23.504], [2.264, 6.364, 18.368], [3.649, 2.602, 18.976], [2.732, 7.847, 19.481], [2.481, 7.9, 23.08], [4.233, 9.044, 23.502], [0.732, 3.797, 23.506], [3.386, 4.971, 15.178], [7.732, 1.354, 23.452], [9.463, 9.517, 18.297], [4.231, 1.353, 23.447], [2.482, 4.122, 21.689], [9.482, 1.4, 21.496], [5.982, 7.898, 23.076], [9.481, 7.898, 23.076], [2.542, 1.528, 13.132], [2.007, 3.985, 17.314], [5.59, 0.702, 14.298], [2.281, 8.785, 12.094], [8.492, 8.99, 16.591], [5.944, 2.364, 17.45], [9.44, 10.01, 14.867], [0.869, 5.063, 14.982], [3.75, 8.689, 13.768], [2.619, 9.405, 18.331], [6.06, 6.723, 14.916], [2.073, 2.627, 15.032], [3.436, 7.48, 15.986], [2.036, 6.121, 16.399], [4.709, 5.263, 12.784], [3.682, 2.388, 16.629], [9.012, 1.376, 13.928], [9.384, 4.816, 14.16]]}, "structure_after_r2SCAN": {"cell_angstrom": [10.5, 10.5, 29.0], "elements": "Si Si Si Si O Si O O O O O O O O Si O Si O O O O Si Si O Si O Si Si O Si O Si O O Si O O Si Si O Si O O O Si O Si O O O O O O O O Si O O O Si O O O O O O Si O O O Si O O O O Hf Hf Hf O O Hf O Hf O Hf O O Hf O O Hf Hf O O Hf Hf O O Hf Hf O O O O Hf O O Hf O Hf O O Hf O O O O O O O Hf O O O O Hf Hf O O O O O Hf Hf O O O O O O O O Hf Hf Mg O Mg Lu Lu O O O O O O O O Mg O Lu Mg Lu", "tags": "101101010100101010011001100100000010100100011100110111110010110101011110122222222111122111122121111111221112212121212212111211212211122212122222111111111111111111", "positions_angstrom": [[5.373, 1.095, 11.297], [0.029, 0.477, 6.485], [2.252, 4.156, 14.403], [1.403, 0.969, 10.157], [0.359, 4.674, 5.846], [10.048, 3.443, 10.972], [9.82, 3.483, 7.868], [9.662, 3.424, 12.542], [0.684, 6.24, 8.056], [6.807, 0.439, 11.891], [0.181, 1.954, 5.834], [3.672, 9.9, 8.137], [10.238, 7.341, 10.484], [10.15, 7.222, 5.857], [4.746, 3.838, 9.759], [7.643, 7.976, 5.935], [10.329, 6.042, 9.458], [6.54, 6.491, 7.733], [8.519, 3.264, 5.565], [4.857, 10.402, 10.357], [9.428, 0.417, 12.187], [5.299, 6.483, 8.745], [2.772, 0.63, 7.536], [9.776, 2.607, 15.002], [8.239, 10.169, 11.483], [7.267, 3.893, 7.788], [9.726, 9.904, 9.006], [3.358, 5.06, 11.988], [4.418, 3.445, 8.237], [9.18, 8.419, 6.362], [9.658, 9.838, 5.686], [4.358, 3.107, 6.666], [4.987, 6.878, 5.654], [2.139, 1.494, 8.764], [7.113, 5.708, 15.774], [1.559, 10.446, 6.694], [1.671, 10.214, 14.097], [0.732, 6.16, 6.426], [6.57, 6.749, 6.145], [5.314, 7.999, 9.334], [3.713, 6.039, 6.317], [9.44, 8.628, 7.981], [3.912, 6.239, 7.921], [5.424, 2.535, 10.508], [4.205, 9.182, 9.486], [2.756, 6.535, 12.429], [8.556, 4.02, 8.742], [9.779, 0.637, 7.93], [4.58, 1.285, 12.71], [9.235, 6.291, 12.79], [2.232, 6.563, 5.924], [0.525, 2.221, 10.631], [5.597, 5.239, 9.759], [0.305, 8.4, 12.818], [8.628, 3.245, 10.154], [9.566, 7.592, 11.974], [7.074, 5.351, 5.494], [8.817, 5.601, 9.065], [6.277, 5.41, 17.142], [9.993, 3.36, 6.257], [0.311, 4.802, 10.434], [2.272, 0.511, 11.441], [3.708, 4.437, 5.969], [0.583, 10.062, 9.85], [3.584, 1.677, 6.577], [2.406, 3.941, 12.802], [7.146, 3.866, 6.163], [3.396, 4.327, 10.544], [2.991, 8.466, 10.207], [8.39, 10.123, 9.876], [0.404, 9.143, 14.314], [5.812, 2.971, 5.933], [7.515, 4.221, 15.187], [0.883, 6.316, 23.169], [7.886, 6.316, 23.162], [4.386, 10.197, 21.691], [6.135, 2.362, 22.792], [7.885, 10.199, 21.693], [6.135, 3.832, 21.399], [9.637, 6.36, 21.206], [9.634, 2.361, 22.798], [7.347, 1.397, 14.6], [6.184, 1.737, 19.176], [8.543, 6.46, 15.916], [0.552, 2.432, 16.554], [6.136, 6.36, 21.206], [9.636, 3.832, 21.408], [2.645, 4.254, 18.902], [4.309, 0.438, 15.457], [1.167, 8.162, 15.406], [4.411, 6.683, 14.059], [7.886, 4.947, 21.689], [7.881, 3.509, 23.219], [7.896, 4.938, 19.594], [0.886, 4.949, 21.694], [7.907, 2.405, 16.113], [0.825, 4.674, 19.642], [0.974, -0.312, 19.64], [9.547, 3.76, 19.095], [2.581, 0.608, 18.847], [2.106, 1.0, 16.954], [9.308, 1.184, 17.032], [2.632, 1.112, 21.209], [2.634, 9.085, 21.408], [9.569, 0.393, 18.854], [9.601, 3.867, 17.187], [4.741, 7.601, 19.124], [0.883, 10.199, 21.695], [6.137, 1.109, 21.209], [3.062, 9.32, 15.525], [2.631, 6.363, 21.211], [7.322, 7.6, 18.733], [4.385, 4.948, 21.69], [6.59, 9.391, 16.754], [4.387, 6.314, 23.164], [4.457, 4.931, 19.574], [9.634, 9.084, 21.403], [4.386, 3.507, 23.217], [4.625, 0.001, 19.459], [6.136, 9.081, 21.402], [6.256, 5.983, 19.011], [8.062, 2.347, 19.228], [7.454, -0.044, 19.408], [0.884, 1.066, 23.17], [8.277, 8.586, 11.933], [6.12, 9.095, 18.561], [2.635, 2.361, 22.795], [0.47, 2.122, 18.759], [7.884, 8.758, 23.219], [0.882, 8.759, 23.22], [2.362, 6.225, 18.126], [3.783, 2.38, 18.729], [2.833, 7.742, 19.177], [2.634, 7.611, 22.796], [4.386, 8.756, 23.218], [0.885, 3.509, 23.222], [3.48, 4.988, 15.062], [7.885, 1.066, 23.168], [9.615, 9.197, 18.028], [4.384, 1.065, 23.164], [2.635, 3.834, 21.406], [9.634, 1.112, 21.212], [6.135, 7.61, 22.792], [9.634, 7.61, 22.792], [2.619, 1.462, 13.093], [2.148, 3.709, 17.119], [5.74, 0.437, 14.051], [2.39, 8.769, 12.072], [8.545, 8.572, 16.389], [6.104, 2.128, 17.231], [9.503, 9.648, 14.839], [0.966, 4.992, 14.934], [3.955, 8.711, 13.679], [2.864, 9.231, 17.897], [6.23, 6.592, 14.764], [2.227, 2.566, 14.848], [3.656, 7.461, 15.868], [2.027, 6.337, 16.1], [4.8, 5.199, 12.698], [3.878, 2.281, 16.406], [9.031, 1.694, 13.443], [9.464, 4.823, 14.184]]}, "run_times": ["melt and quench of 2 cells with the learned potential PET-MAD, 64 runs (162 atoms): 2,270 to 4,951 s each on 4 vCPUs (AMD EPYC, Intel Xeon).", "r²SCAN relaxation, 128 runs (162 atoms): 87 to 965 s each on 16 vCPUs (AMD EPYC, Intel Xeon).", "HSE06 single point, 4 runs (162 atoms): 624 to 1,263 s each on 16 vCPUs (AMD EPYC, Intel Xeon)."]}